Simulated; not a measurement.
{"material": "amorphous Zn₇₅Sn₂₅ oxide", "nominal_atomic_percent": {"O": 55.56, "Sn": 11.11, "Zn": 33.33}, "how_its_cells_were_made": "The learned potential PET-MAD-S 1.6 cooled 6 melts of about 99 atoms (starting temperature 3200 to 3600 K) at 74 to 240 K/ps, with its pressure corrected to DFT's, to 45% of their starting temperature, and then to 300 K in a few ps. VASP, in r²SCAN+rVV10 without spin, then relaxed each glass's atoms and volume at 0 K. Springs kept the hot anions from pairing. So fast a quench leaves more disorder than a real glass has, and the composition may really crystallise or unmix.", "cell": "Number 6 of 6. One cell's values scatter about the glass's.", "atoms_in_the_cell": {"O": 55, "Sn": 11, "Zn": 33}, "structure": {"method": "A learned potential's quench, last relaxed in r²SCAN+rVV10 by our DFT code.", "cubic_cell_side_angstrom": 10.643, "positions_angstrom": {"O": [[3.88, 5.95, 10.43], [6.17, 0.79, 4.25], [6.24, 3.33, 6.78], [9.96, 3.55, 0.74], [8.58, 9.0, 0.19], [8.64, 8.13, 5.04], [0.27, 7.95, 2.45], [0.16, 1.36, 8.77], [0.98, 1.12, 4.73], [0.22, 5.97, 0.2], [2.05, 6.75, 8.65], [5.96, 6.15, 5.07], [6.29, 7.23, 0.61], [6.32, 10.47, 1.36], [4.23, 1.97, 1.76], [1.06, 9.06, 10.12], [8.6, 5.77, 6.27], [3.39, 6.96, 3.9], [0.85, 4.25, 4.39], [1.59, 2.29, 1.56], [2.42, 2.89, 6.94], [6.79, 3.25, 3.52], [3.88, 5.01, 7.62], [3.65, 8.38, 1.61], [1.24, 8.61, 5.02], [7.76, 4.92, 0.67], [8.07, 0.47, 6.05], [6.05, 9.23, 5.98], [5.09, 0.83, 7.43], [8.97, 5.39, 3.19], [3.78, 7.65, 6.7], [9.19, 2.91, 5.98], [3.12, 0.83, 9.88], [10.64, 4.34, 8.32], [7.51, 2.09, 1.22], [7.58, 8.66, 8.04], [2.18, 9.95, 7.38], [10.58, 8.37, 7.66], [4.37, 8.63, 9.31], [1.58, 10.23, 2.23], [6.28, 8.45, 3.49], [8.98, 6.61, 9.15], [5.49, 3.43, 10.02], [9.7, 2.5, 3.2], [1.36, 5.91, 6.26], [4.98, 4.94, 2.06], [6.22, 6.13, 8.82], [3.69, 3.76, 4.52], [2.23, 3.58, 9.64], [9.18, 10.39, 3.62], [9.94, 0.54, 0.82], [3.72, 9.71, 4.57], [7.45, 0.85, 9.15], [2.15, 5.06, 2.12], [8.16, 3.68, 8.72]], "Sn": [[1.72, 7.86, 6.82], [5.8, 5.23, 0.21], [7.48, 9.75, 4.59], [4.87, 7.9, 4.96], [7.44, 7.74, 9.73], [1.9, 4.73, 7.88], [8.4, 3.66, 2.2], [4.24, 6.77, 8.53], [8.03, 0.29, 0.31], [6.02, 1.54, 2.44], [9.37, 4.79, 9.9]], "Zn": [[7.82, 6.42, 4.51], [3.65, 6.46, 1.97], [10.23, 6.29, 2.04], [4.37, 3.5, 6.48], [2.31, 5.52, 4.53], [0.19, 0.92, 2.69], [2.87, 8.73, 10.57], [2.35, 8.7, 3.19], [0.47, 10.09, 8.53], [2.07, 1.73, 8.44], [8.88, 7.61, 6.98], [4.84, 0.2, 5.66], [3.86, 2.61, 10.28], [3.95, 10.27, 8.39], [2.73, 0.7, 1.24], [9.66, 1.3, 4.97], [10.21, 8.72, 4.07], [5.47, 4.69, 3.96], [0.63, 3.67, 2.54], [9.96, 4.66, 5.48], [2.06, 10.39, 5.41], [9.61, 2.62, 7.82], [0.2, 7.41, 9.48], [0.01, 9.33, 1.11], [3.39, 3.57, 2.47], [2.01, 5.12, 0.19], [5.59, 8.7, 1.7], [6.53, 2.5, 8.68], [1.87, 2.75, 5.07], [6.94, 10.41, 7.57], [7.24, 4.95, 7.37], [7.29, 2.31, 5.5], [0.35, 2.03, 0.02]]}}, "density": {"method": "The volume that VASP's r²SCAN+rVV10 gave after the learned potential's quench.", "known_error": "It was 4% from the measured density (root mean square) in 45 oxide glasses and dense films.", "g_per_cm3": 5.98}, "thermal_conductivity": {"method": "Calculated by the harmonic theory of Allen and Feldman, in r²SCAN+rVV10 without spin, by our plane-wave PAW DFT code. That relaxed the cell's atoms again at its volume, to 0.003 eV/Å, and found its force constants by perturbation theory, at 500 eV and Γ. They were interpolated to 4×4×4 wavevectors, with the long-ranged forces of the Born charges. A mode's diffusivity sums its couplings to the others by the heat flux, and we gave that sum's delta function a Gaussian's standard deviation of 0.97 meV, which is four spacings of the lower half of the modes. The modes have Bose–Einstein statistics, and the structure is frozen at every temperature. Anharmonicity, the long free paths of sound waves, any electrons' heat and a film's interfaces are left out.", "known_error": "It usually reads low, and it failed its check on films. For about 55 bulk oxide glasses at room temperature, it gave a median 0.8 of the measured value, and 0.65 to 1.1 for eight in ten. About a quarter of those were measured as diffusivities, which we multiplied by our own heat capacities. For 19 oxide and nitride films the median was 0.8 too, but that range was 0.5 to 1.6, and it predicted the changes between one laboratory's films no better than assuming none. In–Zn and In–Ga–Zn oxides read 0.45 to 0.75, and no oxide of Hf or Zr could be checked. Other temperatures are nearly unchecked, and the cold values can be much lower still, as Si₃N₄'s was at 100 K.", "at_300_k_w_per_m_k": 0.802, "along_x_y_and_z_at_300_k_w_per_m_k": [0.809, 0.852, 0.746], "by_temperature_w_per_m_k": {"100 K": 0.457, "150 K": 0.598, "200 K": 0.693, "250 K": 0.758, "300 K": 0.802, "400 K": 0.856, "500 K": 0.884, "600 K": 0.901}}, "dielectric_response": {"method": "Perturbation theory in r²SCAN+rVV10 by our DFT code, on a shifted 2×2×2 mesh, with the ions' part from the harmonic modes at Γ. One soft mode can dominate that part in a cell.", "known_error": "These weren't themselves checked against measurements. In 356 oxide cells both constants were a median 2% above those of a method in VASP, whose static constant erred by about 25% against measured oxides. That one was 1.6 to 1.8 times too high for five of nine films with much La or Zr, and only 0.4 to 0.6 of the four highest measured constants, those of Nb₂O₅, SrTa₂O₆, LaLuO₃ and a bismuth borate.", "electronic_dielectric_constant": 4.31, "static_dielectric_constant": 14.5, "mean_born_charges_e": {"O": -2.07, "Sn": 3.9, "Zn": 2.15}}, "notes_on_the_results": {"remarks": ["3 of the 6 melts showed Bragg peaks at first, and ended amorphous only when cooled again, faster."]}, "run_times": ["r²SCAN+rVV10 relaxation, perturbation theory with a field and Allen–Feldman sums in our DFT code (99 atoms): 568 s on 16 vCPUs (AMD EPYC)."]}